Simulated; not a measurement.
{"formula": "Ca2CuCoN2", "space_group": "Pmmm", "property": "phonon spectrum", "method": {"name": "harmonic phonons by finite displacements in r²SCAN", "program": "The DFT code for the forces and phonopy 4.13 for the interpolation, with our own scripts for the force constants and sums", "known_error": "Our tests against measurement had no spectrum whose electrons changed their state."}, "notes": ["Wavevectors q are in the reciprocal axes of the conventional cell.", "The remaining notes are on the crystal's structure and ground state.", "r²SCAN can choose the wrong magnetic order, or give one to a crystal that really has none."], "caution": "Some of these results are doubtful; see the notes after them.", "values": {"has_imaginary_modes": null, "highest_frequency_cm-1": null, "mean_frequency_cm-1": null, "zero_point_energy_meV_per_atom": null, "vibrational_entropy_J_per_K_mol_atoms": null, "isochoric_heat_capacity_J_per_K_mol_atoms": null}, "structure": {"cell": {"a": 3.539, "b": 3.694, "c": 6.899}, "sites": [["Ca", "2q", 0, 0, 0.248], ["Cu", "1f", 0.5, 0.5, 0], ["Co", "1h", 0.5, 0.5, 0.5], ["N", "1b", 0.5, 0, 0], ["N", "1g", 0, 0.5, 0.5]], "relaxed_in": "r²SCAN", "starting_structure": "a calculated one, made by putting other elements into a structure from the Materials Project or the Crystallography Open Database and relaxing it with the learned potential PET-OMat"}, "ground_state": {"method": "r²SCAN", "program": "dft", "energy_above_hull_meV_per_atom": 6, "magnetic_order": "antiferromagnetic"}, "notes_on_the_results": {"notes": ["Those differ slightly, which adds to the error of any difference between the runs, and can by itself fail a check.", "The spectrum isn't settled, since shifts of the atoms by about 0.003 Å changed the energy or the moments by more than harmonic forces allow.", "So the following numbers, which the forces give all the same, don't count as values. They may be far off, and show neither that the crystal is stable nor that it would distort. They were found by frozen waves at 8 distinct wavevectors, interpolated by phonopy from a superlattice that is at least 7 Å across. The lowest mode is 702i cm⁻¹ at q = (1/2, 0, 1/2).", "At Γ the optical modes are at 134i, 103, 110, 130, 161, 179, 209, 224, 310, 317, 331, 433, 460, 699 and 853 cm⁻¹. That is without the field of a longitudinal wave, with which the highest is 893 cm⁻¹. No mode elsewhere is higher.", "On the zone's boundary, where a wave doubles the cell, the lowest mode at each point is 702i cm⁻¹ at q = (1/2, 0, 1/2), 694i cm⁻¹ at q = (1/2, 0, 0), 648i cm⁻¹ at q = (1/2, 1/2, 0), 635i cm⁻¹ at q = (1/2, 1/2, 1/2), 126i cm⁻¹ at q = (0, 0, 1/2), 87 cm⁻¹ at q = (0, 1/2, 0) and 111 cm⁻¹ at q = (0, 1/2, 1/2).", "With every imaginary mode, which is 6.4% of all, taken as a real one of the same size, the sums over the zone give a mean frequency of 294 cm⁻¹, a zero-point energy of 54.7 meV per atom, and at 298 K an entropy of 24.0 and a heat capacity of 20.6 J/(K·mol of atoms). The lowest gap in the spectrum runs from 462 to 676 cm⁻¹.", "The remaining notes are on the crystal's structure and ground state.", "Without a U, the gap in r²SCAN of a compound with moments on an open d shell can be several times too narrow."]}, "run_times": {"this_property": ["r²SCAN single point, 36 runs (spin-polarised): from 18 s (12 atoms, 288 k-points) to 12 min (24 atoms, 144 k-points) on 16 vCPUs, summing to 2.5 h.", "PBEsol+U single point, 6 runs (12 atoms, spin-polarised): from 6 s (32 k-points, light settings) to 32 s (256 k-points) on 4 vCPUs (AMD EPYC), summing to 96 s.", "PBEsol+U search for the lowest filling of the orbitals, 2 runs (12 atoms, 16 k-points, spin-polarised, light settings): 3 to 22 s each on 4 vCPUs (AMD EPYC).", "PBEsol+U relaxation (12 atoms, 128 k-points, spin-polarised, 5 steps): 16 s on 16 vCPUs (AMD EPYC).", "PBEsol+U single point with band energies (12 atoms, 243 k-points, bands at 139 k-points, spin-polarised): 24 s on 16 vCPUs (AMD EPYC).", "PBEsol+U single point with band energies (12 atoms, 243 k-points, bands at 9 k-points, spin-polarised): 36 s on 4 vCPUs (AMD EPYC).", "PBEsol+U DFPT permittivity and Born charges with their ground state (12 atoms, 243 k-points, 1,568-point k-mesh for the field's response in a reduced basis, spin-polarised): 6.8 min on 32 vCPUs (AMD EPYC).", "PBEsol+U DFPT permittivity and Born charges with their ground state (12 atoms, 864 k-points, 2,048-point k-mesh for the density and further k-points of its own for the field's response, spin-polarised): 30 min on 32 vCPUs (Intel Xeon).", "phonopy, phonon spectrum and thermal properties from given force constants (6 atoms): 2 s on 4 vCPUs (AMD EPYC).", "Together these used 59 vCPU-hours."]}}